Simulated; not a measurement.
{"formula": "Ba2Pd2Zn15", "space_group": "R-3m", "property": "relaxed structure and formation energy", "method": {"name": "r²SCAN", "program": "dft", "known_error": "On alloys and other crystals with few anions or none in our tests, it missed measured formation enthalpies by 0.05 eV per atom and volumes by 1.5% on average. Its competing phases and elements may have used any of our builds. Put on one zero, their energies agreed within 0.13 meV per atom in nine of ten, but about one magnetic run in fifty ended in another state."}, "notes": ["A learned potential took the relaxation's first steps, and DFT finished it. No distortion of lower symmetry was looked for, except any that an order of spins or orbitals brings, so the crystal may be unstable against one.", "The hull is built from a list of measured and predicted phases of these elements, in the same method. Most of those were relaxed by a learned potential and then loosely by DFT, which in a few left the potential's cell as it was.", "In our tests the cohesive energies of 22 transition metals missed by 0.4 eV per atom on average, and a compound carries its elements' errors in proportion.", "The states at the Fermi level are averaged over about 0.1 eV.", "A label such as Zn1 counts that element's sites, in the structure's order.", "The formation energy is relative to bcc Ba, fcc Pd (ferromagnetic in r²SCAN, unlike the real metal; the moments lower that metal by about 10 meV per Pd atom) and hcp Zn.", "Our list of phases has no other structure of this formula, so none was compared."], "structure": {"cell": {"a": 9.258, "c": 13.383}, "sites": [["Ba", "6c", 0, 0, 0.3454], ["Pd", "6c", 0, 0, 0.1071], ["Zn", "9d", 0.5, 0, 0.5], ["Zn", "18f", 0.2749, 0, 0], ["Zn", "18h", 0.1617, 0.8383, 0.1748]], "relaxed_in": "r²SCAN", "before_relaxation": {"source": "a calculated one from the Alexandria database", "space_group": "R-3m", "cell": {"a": 9.356, "c": 13.599}, "sites": [["Ba", "6c", 0, 0, 0.3463], ["Pd", "6c", 0, 0, 0.1066], ["Zn", "9d", 0.5, 0, 0.5], ["Zn", "18f", 0.277, 0, 0], ["Zn", "18h", 0.1608, 0.8392, 0.1785]]}}, "values": {"formation_energy_eV_per_atom": -0.25, "energy_above_hull_meV_per_atom": 71, "cohesive_energy_eV_per_atom": 2.06, "band_gap_eV": 0.0, "states_at_fermi_level_per_eV_per_atom": 0.29, "unenhanced_sommerfeld_coefficient_mJ_per_K2_per_mol_of_atoms": 0.69, "density_g_per_cm3": 7.36, "volume_Å3_per_atom": 17.43, "magnetic_order": "none", "dimensions_of_bonding": 3, "is_polar": false, "nearest_neighbours_Å": {"Zn–Zn": 2.55, "Pd–Zn": 2.75, "Ba–Pd": 3.19}, "neighbours": {"Ba": "1 Pd at 3.19 Å and 18 Zn at 3.38 to 3.59 Å", "Pd": "12 Zn (3 at 2.75, 3 at 2.79 and 6 at 2.92 Å), 1 Pd at 2.87 Å and 1 Ba at 3.19 Å", "Zn1": "8 Zn (4 at 2.61 and 4 at 2.64 Å), 2 Pd at 2.79 Å and 2 Ba at 3.59 Å [icosahedron]", "Zn2": "8 Zn at 2.55 to 2.97 Å, 2 Pd at 2.92 Å and 2 Ba at 3.39 Å [distorted icosahedron]", "Zn3": "8 Zn at 2.64 to 2.97 Å, 1 Pd at 2.75 Å and 3 Ba (1 at 3.38, 1 at 3.45 and 1 at 3.51 Å) [distorted icosahedron]"}, "lowest_mixture_of_other_formulas": [{"formula": "BaPd4Zn9", "space_group": "I4/mcm", "share_of_atoms": 0.368, "formation_energy_eV_per_atom": -0.461, "structure_is_by_analogy": true}, {"formula": "BaZn5", "space_group": "Cmcm", "share_of_atoms": 0.355, "formation_energy_eV_per_atom": -0.26, "structure_is_from": "the Materials Project"}, {"formula": "BaZn13", "space_group": "Fm-3c", "share_of_atoms": 0.276, "formation_energy_eV_per_atom": -0.216, "structure_is_from": "the Materials Project"}], "energy_above_that_mixture_meV_per_atom": 71}, "notes_on_the_results": {"notes": ["No lower state came from starting with parallel spins.", "Its electrons could fill whole bands, but these overlap the next by at least 0.84 eV."]}, "run_times": {"relaxation_and_ground_state": ["The learned potential PET-MAD, first guess at the structure, which DFT may not use (19 atoms): 10 s on 4 vCPUs (AMD EPYC).", "r²SCAN single point, 2 runs (19 atoms): 11 s (108 k-points, light settings) and 14 s (32 k-points, spin-polarised) on 4 vCPUs (AMD EPYC).", "r²SCAN single point, 3 runs (19 atoms): from 8 s (108 k-points, spin-polarised, light settings) to 24 s (7×7×7 k-mesh) on 16 vCPUs (Intel Xeon), summing to 48 s.", "r²SCAN relaxation (19 atoms, 112 k-points, 5 steps): 16 s on 16 vCPUs (Intel Xeon).", "r²SCAN single point with band energies (19 atoms, 175 k-points, bands at 92 k-points): 22 s on 16 vCPUs (Intel Xeon).", "Together these used 25 vCPU-minutes."]}}